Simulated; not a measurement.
{"formula": "Cs3Fe2Cl8", "space_group": "C2/m", "property": "a calculation that gave no result", "of": {"calculation": "a sum over the Fermi surface"}, "method": {"name": "a sum over the Fermi surface, for the crystal as relaxed in r²SCAN+U+rVV10 (U = 2.5 eV on Fe)", "program": "dft"}, "notes": ["The remaining notes are on the crystal's structure and ground state.", "r²SCAN+U+rVV10 can choose the wrong magnetic order, or give one to a crystal that really has none.", "With a U, an order of the d orbitals can distort a crystal far more than it really does."], "caution": "The crystal's structure or ground state is in some doubt; see the notes after the results.", "structure": {"cell": {"a": 12.488, "b": 7.157, "c": 10.155, "beta": 113.35}, "sites": [["Cs", "2a", 0, 0, 0], ["Cs", "4i", 0.2068, 0, 0.6205], ["Fe", "4i", 0.4089, 0, 0.2246], ["Cl", "4i", 0.2656, 0, 0.3068], ["Cl", "4i", 0.3288, 0, 0.9835], ["Cl", "8j", 0.0225, 0.2476, 0.3128]], "relaxed_in": "r²SCAN+U+rVV10 (U = 2.5 eV on Fe)", "starting_structure": "a calculated one from the Alexandria database"}, "ground_state": {"method": "r²SCAN+U+rVV10", "program": "dft", "energy_above_hull_meV_per_atom": 48, "magnetic_order": "ferromagnetic", "kind_of_order_is_decided_in_this_method": false}, "notes_on_the_results": {"notes": ["The sums over the Fermi surface didn't settle. Its pockets are too small for the densest k-meshes that were used.", "The remaining notes are on the crystal's structure and ground state.", "The crystal's relaxation began in space group R-3m with 13 atoms in the primitive cell, and didn't keep that symmetry.", "The magnetic order is undecided, since the lowest states are too close to rank with confidence.", "The crystal comes out as a metal with its U, which suits insulators: a U favours moments, and an order of charges or orbitals that would open a gap can be missed."]}, "run_times": {"this_calculation": ["r²SCAN+U+rVV10 single point with band energies, 23 runs (13 atoms, 240 k-points, spin-polarised): from 24 s (bands at 57 k-points) to 2.3 min (bands at 683 k-points) on 16 vCPUs, summing to 29 min.", "BoltzTraP2, band interpolation and Boltzmann transport, 5 runs (13 atoms, 2 bands): from 2 s (57 irreducible k-points) to 38 s (2,991 irreducible k-points) on 4 vCPUs (Intel Xeon), summing to 49 s.", "BoltzTraP2, band interpolation and Boltzmann transport (13 atoms, 2 bands, 8,878 irreducible k-points): 3.2 min on 32 vCPUs (AMD EPYC).", "Together these used 9.4 vCPU-hours."]}}